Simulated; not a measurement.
{"formula": "Nb3CoB7", "space_group": "Cmcm", "property": "plasma frequency and Fermi velocity", "method": {"name": "r²SCAN", "program": "The DFT code and BoltzTraP2 26.3.1", "known_error": "In our tests on 28 metals, its plasma frequencies missed the measured ones by 13% in the median and were mostly too high, most of all in the magnets Fe and FeSn, at 1.7 and 2.6 times the measured."}, "notes": ["BoltzTraP2 interpolated the bands from 3474 irreducible k-points. The sums over the Fermi surface are at 300 K, without spin–orbit coupling. The plasma frequency is Drude's, unscreened. All electrons are taken to have one mean free path λ, which isn't calculated. Correlations that make electrons heavier are left out.", "The remaining notes are on the crystal's structure and ground state.", "r²SCAN puts the magnetic metals Cr, Fe and Co too low in energy beside many of their compounds, so one that has been made can seem unstable, most of all where that element is among its competing phases."], "values": {"plasma_frequency_eV": 3.49, "rms_fermi_velocity_1e5_m_per_s": 3.37, "resistivity_times_mean_free_path_1e-16_ohm_m2": 14.7, "lowest_plasma_frequency_eV": 3.44, "highest_plasma_frequency_eV": 3.57, "resistivity_times_mean_free_path_along_best_axis_1e-16_ohm_m2": 14.4, "resistivity_times_mean_free_path_along_worst_axis_1e-16_ohm_m2": 15.0}, "structure": {"cell": {"a": 3.165, "b": 14.377, "c": 8.751}, "sites": [["Nb", "4c", 0, 0.2471, 0.25], ["Nb", "8f", 0, 0.1067, 0.5544], ["Co", "4c", 0, 0.0491, 0.25], ["B", "4c", 0, 0.4328, 0.25], ["B", "8f", 0, 0.2727, 0.5325], ["B", "8f", 0, 0.3676, 0.651], ["B", "8f", 0, 0.4853, 0.5939]], "relaxed_in": "r²SCAN", "starting_structure": "a calculated one from the Alexandria database"}, "ground_state": {"method": "r²SCAN", "program": "dft", "energy_above_hull_meV_per_atom": 41, "magnetic_order": "none"}, "notes_on_the_results": {"notes": ["The plasma frequency is 3.57 eV along a, 3.46 along b and 3.44 along c, with a root mean square of 3.49. On their own k-mesh, these sums have 0.37 states per eV and atom at the Fermi level.", "The resistivity times λ is 14.4 × 10⁻¹⁶ Ω m² along a, 14.6 along b and 15.0 along c, with a harmonic mean of 14.7."]}, "run_times": {"this_property": ["r²SCAN single point with band energies, 11 runs (22 atoms, 240 k-points): from 13 s (bands at 320 k-points) to 39 s (bands at 504 k-points) on 16 vCPUs, summing to 4.1 min.", "BoltzTraP2, band interpolation and Boltzmann transport, 4 runs (22 atoms, 9 bands): from 4 s (88 irreducible k-points) to 12 s (1,194 irreducible k-points) on 4 vCPUs (Intel Xeon), summing to 26 s.", "BoltzTraP2, band interpolation and Boltzmann transport (22 atoms, 9 bands, 3,474 irreducible k-points): 50 s on 32 vCPUs (AMD EPYC).", "Together these used 94 vCPU-minutes."]}}